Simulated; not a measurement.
{"formula": "MnInWO6", "space_group": "P4_2nm", "property": "electronic permittivity and Born charges", "method": {"name": "HSE06 perturbation theory, with the ions held, on the structure from r²SCAN+U (U = 1.7 eV on Mn and 3 eV on W), in its magnetic order", "program": "dft", "known_error": "In our tests of HSE06 on 15 magnetic insulators, beside four in which it gave no value or didn't finish, the electronic permittivity was typically 6% from the measured one, and no crystal's mean error was much over 10%, except in two compounds of Eu, whose values were 20 and 51% too high."}, "notes": ["The indices and the reflectance, at normal incidence, hold well below the gap and above the vibrations, and the polarisability is by Clausius and Mossotti's relation. A single permittivity is a mean over directions, and the single index and the reflectance follow from the mean electronic permittivity. The principal indices are listed lowest first, and the birefringence is their spread.", "Tensors have x along a and y in the plane of a and b, and a Born tensor is that of the atom at its site's listed position, with a row for each direction of the field. An element's sites are numbered in the structure's order.", "The values leave out spin–orbit coupling.", "The remaining notes are on the crystal's structure and ground state.", "In our tests on oxides, the gap in r²SCAN with a U missed measured ones by 0.5 eV on average, and was about as often too wide as too narrow.", "r²SCAN+U can choose the wrong magnetic order, or give one to a crystal that really has none."], "caution": "Some of these results are doubtful; see the notes after them.", "structure": {"cell": {"a": 4.771, "c": 9.17}, "sites": [["Mn", "2a", 0, 0, 0], ["In", "2a", 0, 0, 0.3316], ["W", "2a", 0, 0, 0.6652], ["O", "4c", 0.1807, 0.1807, 0.8342], ["O", "4c", 0.1936, 0.1936, 0.5222], ["O", "4c", 0.209, 0.209, 0.1587]], "relaxed_in": "r²SCAN+U (U = 1.7 eV on Mn and 3 eV on W)", "starting_structure": "a calculated one from the Alexandria database"}, "values": {"electronic_permittivity": 5.27, "refractive_index": 2.3, "principal_refractive_indices": [2.225, 2.225, 2.431], "birefringence": 0.207, "reflectance_below_the_gap": 0.155, "electronic_polarisability_Å3_per_formula_unit": 14.6, "electronic_permittivity_tensor": [[4.95, 0, 0], [0, 4.95, 0], [0, 0, 5.91]], "born_charges_e": [{"site": "Mn", "mean": 3.76, "tensor": [[3.48, -0.14, 0], [-0.14, 3.48, 0], [0, 0, 4.34]]}, {"site": "In", "mean": 3.75, "tensor": [[3.49, -0.55, 0], [-0.55, 3.49, 0], [0, 0, 4.27]]}, {"site": "W", "mean": 8.39, "tensor": [[8.15, -1.32, 0], [-1.32, 8.15, 0], [0, 0, 8.87]]}, {"site": "O1", "mean": -2.51, "tensor": [[-1.97, -0.69, -0.66], [-0.69, -1.97, -0.66], [-0.41, -0.41, -3.57]]}, {"site": "O2", "mean": -2.58, "tensor": [[-2.29, -0.92, 0.97], [-0.92, -2.29, 0.97], [0.92, 0.92, -3.17]]}, {"site": "O3", "mean": -2.86, "tensor": [[-3.29, -2.07, -0.42], [-2.07, -3.29, -0.42], [-0.33, -0.33, -1.99]]}]}, "ground_state": {"method": "r²SCAN+U", "program": "dft", "energy_above_hull_meV_per_atom": 59, "magnetic_order": "ferromagnetic"}, "notes_on_the_results": {"notes": ["Where the gap without exact exchange is narrow or closed, as it is here, HSE06's electronic permittivity can be far off.", "The structure's stability wasn't tested in HSE06. In r²SCAN+U a vibration at Γ is imaginary, at 225i cm⁻¹."]}, "run_times": {"this_property": ["HSE06 single point (18 atoms, 75 k-points, spin-polarised): 7.9 min on 16 vCPUs (Intel Xeon).", "HSE06 DFPT permittivity and Born charges with their ground state (18 atoms, 75 k-points, further k-points of its own for the field's response, spin-polarised): 14 min on 32 vCPUs (Intel Xeon).", "Together these used 9.4 vCPU-hours."]}}